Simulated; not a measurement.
{"subject": "Diffusion of one Co adatom on two layers of pseudomorphic Cu on Pt(111)", "series": ["Adatoms on two layers of pseudomorphic Cu on Pt(111), in which the adatom changes", "Co adatoms on Pt(111), with a pseudomorphic cap beneath them, in which the cap changes"], "substrate": "The cell has Cu₃₂Pt₄₈ and one adatom, in 11.08 × 11.08 Å at 60°, and is 24.6 Å high. It was cut from the fcc crystal (a = 3.918 Å in PBEsol), with close-packed rows along x, and its lowest 32 atoms are held. The added element's arrangement is a chosen model, begun on the sites that continue the metal's own stacking, and wasn't compared with others, such as mixed, clustered or misfitted ones. The clean slab was relaxed in each semilocal method, also from one random shake, which found nothing lower by over 0.02 eV. No other reconstruction was tried, whatever the real face does.", "method": {"PBEsol": "Plane-wave PAW in the DFT code, with a cutoff of 420 eV (the middle of a smooth one), 3 × 3 k-points centred on Γ, Gaussian smearing of 0.15 eV extrapolated to zero, and a dipole correction. Spin is collinear, with a free moment. Each site and saddle is converged to 0.03 eV/Å on DFT's own forces, and each saddle's DFT curvature along its path is negative or nearly zero, unless a doubt says otherwise. Forces had an SCF tolerance of 1e-6 eV an atom, which is looser than the default. Each energy had the default, and the program's search for lower electronic states. In a magnetic slab that search keeps the order of the slab's moments.", "r²SCAN+rVV10": "Converged in the same way at its own lattice constant (+0.2%), with a cutoff of 570 eV. Its points began at PBEsol's, and it had no search of its own for other sites or paths.", "RPBE": "Converged in the same way at its own lattice constant (+1.9%), with a cutoff of 420 eV. Its points began at PBEsol's, and it had no search of its own for other sites or paths.", "search": "The learned potential PET-OMat-S v1.0.0, corrected to this case's 32 PBEsol points, proposed the structures. From 6 unlike places it found 2 sites and traced 1 path between sites. Exchange with the surface's atoms isn't covered. Every energy here is DFT's, but which sites a saddle joins, and the stability of each point in other directions, rest on that corrected potential.", "left_out": "The energies have no zero-point or thermal part, and no spin–orbit coupling. The cell is neutral, and the surface has no defects but those named."}, "known_errors": ["No measurement on a strained, capped, alloyed or partly covered metal was compared. Against 87 measured barriers on flat faces, mostly of metals, r²SCAN+rVV10's median error is 26% (0.08 eV), more often too high than too low, which misses our mark of 20%. Between cases that share an adatom or a substrate and differ by over 0.1 eV, it has the right order in 169 of 186 pairs, with a mean error of 47% of the mean difference. The measurements have errors too, and those of different laboratories sometimes differ severalfold. On the 67 that all three have, the median errors are 25% in r²SCAN+rVV10, 26% in PBEsol and 19% in RPBE.", "Against 26 measured adsorption energies of metal atoms, nearly all on metals, r²SCAN+rVV10's median error is 26% (0.53 eV; always guessing the measured median gives 15%), and it binds too strongly in 21. That misses our mark of 10%.", "A harder search from other starts, begun on another potential, was made for 24 random cases of this sort. It changed none of 31 barriers by over 0.03 eV, and 2 more had a value in only one of the searches. Rearranged structures are only met by chance, and it met one over 0.1 eV below the usual search's lowest in 1 of those cases. In one its lowest site was 1.6 eV (20%) higher.", "In 15 random cases on flat metals, two more layers with a finer k-mesh and more vacuum changed barriers by a mean of 0.01 eV (2% of their mean size) and at most 0.03 eV, and adsorption energies by a mean of 0.04 eV (1% or less of their mean size) and at most 0.14 eV. In 1 case the larger cell gave no barrier. In one more the two cells' lowest sites were unlike structures, 2.8 eV apart.", "In 11 random cases on flat metals, a wider cell changed barriers by a mean of 0.01 eV (3% of their mean size) and at most 0.07 eV, and adsorption energies by a mean of 0.04 eV (1% of their mean size) and at most 0.11 eV. In one more the two cells' lowest sites were unlike structures, 1.1 eV apart."], "meanings": "An adsorption energy is from the clean slab and the free atom, and is negative where the atom binds. A barrier for hopping is the highest saddle on the lowest route that was found from the adatom's lowest site to a copy of it, less that site's energy. A structure counts as rearranged, and not as a site, if an atom of the slab has left its place, or if the adatom lies over 2 Å below where it would touch the slab from above (by covalent radii).", "doubts": ["Some of these results are doubtful; see the notes after them."], "energies_eV": {"adsorption energy": {"PBEsol": -3.838, "r²SCAN+rVV10": -3.472, "RPBE": -2.52}, "adsorption energy in the rearranged structure": {"PBEsol": -4.041}}, "not_found": ["PBEsol has no barrier for hopping in the easiest direction, as the paths that were tried lead down into a rearranged structure."], "agreement_between_methods": ["The adsorption energy spans 1.318 eV among these 3 methods, or 40% of their mean size.", "They agree on the sign of each energy that more than one of them gives."], "sites_and_saddles_in_PBEsol": {"lowest site": {"nearest_neighbours_A": "1 Cu at 2.26, 2 Cu at 2.31, 1 Cu at 2.40", "height_over_the_clean_slab's_outermost_atom_A": 0.68, "most_displaced_atom_of_the_slab": "Cu, by 0.78 Å", "adatom's_Bader_charge_e": 0.07, "adatom's_Hirshfeld_moment_muB": 1.7, "cell's_moment_muB": 1.59, "change_in_the_work_function_eV": 0.06, "atoms_around_the_adatom_A": "Co 0.00 0.00 0.00; Cu 1.87 1.08 -0.67; Cu -0.24 -2.19 -0.66; Cu -2.02 0.89 -0.66; Cu -0.20 -0.11 -2.38; Cu 2.20 -1.46 -0.62; Cu -0.16 2.64 -0.62; Cu -2.89 -1.67 -0.65; Cu 2.67 -0.12 -2.57; Cu 1.23 2.38 -2.57; Cu 1.22 -2.57 -2.55; Cu -1.62 2.35 -2.55; Cu -3.02 -0.14 -2.57; Cu -1.64 -2.55 -2.57"}, "other site 1": {"energy_over_the_lowest_site_eV": 0.02, "place": "an fcc hollow (above no atom of the second layer)", "nearest_neighbours_A": "3 Cu at 2.23, 2 Cu at 2.47, 1 Cu at 2.48", "height_over_the_clean_slab's_outermost_atom_A": 0.16, "most_displaced_atom_of_the_slab": "Cu, by 0.65 Å", "adatom's_Bader_charge_e": 0.02, "adatom's_Hirshfeld_moment_muB": 1.56, "cell's_moment_muB": 1.6, "change_in_the_work_function_eV": 0.13, "atoms_around_the_adatom_A": "Co 0.00 0.00 0.00; Cu 1.93 -1.11 -0.04; Cu -0.01 2.23 -0.05; Cu -1.93 -1.12 -0.05; Cu 1.32 0.77 -1.95; Cu 0.00 -1.53 -1.95; Cu -1.33 0.76 -1.94; Cu 2.66 1.54 -0.10; Cu 0.00 -3.08 -0.10; Cu -2.67 1.54 -0.10; Cu 2.91 -1.68 -2.06; Cu -0.01 3.37 -2.06; Cu -2.92 -1.68 -2.06; Pt -0.01 0.00 -4.07"}, "rearranged structure": {"energy_over_the_lowest_site_eV": -0.202, "nearest_neighbours_A": "1 Cu at 2.25, 2 Cu at 2.35, 2 Cu at 2.39, 1 Cu at 2.55, 1 Cu at 2.56", "height_over_the_clean_slab's_outermost_atom_A": -0.08, "most_displaced_atom_of_the_slab": "Cu, by 1.56 Å, with its neighbours 1 Co at 2.25, 2 Cu at 2.33, 1 Cu at 2.51 Å", "adatom's_Bader_charge_e": 0.01, "adatom's_Hirshfeld_moment_muB": 1.47, "cell's_moment_muB": 1.66, "change_in_the_work_function_eV": 0.09, "atoms_around_the_adatom_A": "Co 0.00 0.00 0.00; Cu 0.00 2.05 0.92; Cu -1.46 -0.16 -1.83; Cu 1.47 -0.16 -1.82; Cu -1.57 -1.79 0.11; Cu 1.57 -1.79 0.11; Cu 2.39 0.88 0.14; Cu -2.40 0.88 0.14; Cu 0.00 2.23 -1.58; Cu 0.00 -2.38 -1.72; Cu -1.73 3.39 0.10; Cu 1.73 3.39 0.10; Pt 0.00 -0.87 -3.85; Cu 0.00 -4.04 0.09; Cu -2.84 2.34 -1.77; Cu 2.84 2.34 -1.77; Cu -2.84 -2.47 -1.81; Cu 2.84 -2.46 -1.81"}}, "clean_surface": {"work_function_eV": {"PBEsol": 4.51, "r²SCAN+rVV10": 4.47, "RPBE": 4.22}, "top_layer's_d_band_centre_from_the_Fermi_level_eV": {"PBEsol": {"Cu": -2.22}}, "largest_Hirshfeld_moment_of_an_atom_muB": {"PBEsol": 0.0, "r²SCAN+rVV10": 0.27, "RPBE": 0.0}}, "free_atom": {"moment_muB": {"PBEsol": 3.0, "r²SCAN+rVV10": 3.0, "RPBE": 3.0}}, "notes_on_the_results": {"doubts": ["The search met a structure in which the atom has gone beneath the surface, or displaced or reacted with its atoms, and which is 0.20 eV lower in PBEsol. So any barriers are those of a metastable adatom, and the barrier to that structure, which wasn't calculated, may be lower.", "At the lowest site the atom lies at least partly within the top layer, so it is no ordinary adatom, and a hop's barrier includes its climb out.", "The clean slab is magnetic in r²SCAN+rVV10 (up to 0.27 μB on an atom), but not in PBEsol and RPBE. That magnetism may be an error of the functional, which its values then carry."]}, "run_times": ["r²SCAN+rVV10 relaxation of a bulk metal in the DFT code (1 atoms): 10 s on 8 vCPUs (AMD EPYC).", "r²SCAN+rVV10 relaxation of a clean slab (80 atoms): 1,459 s on 16 vCPUs (AMD EPYC).", "PBEsol relaxation of a bulk metal in the DFT code (1 atoms): 7 s on 8 vCPUs (AMD EPYC).", "PBEsol relaxation of a clean slab, 2 runs (80 atoms): 58 to 289 s each on 16 vCPUs (AMD EPYC).", "search for sites and paths on the learned potential PET-OMat-S v1.0.0 (81 atoms): 174 s on 8 vCPUs (AMD EPYC).", "PBEsol single points that steer the search in the DFT code, 8 runs (81 atoms): 12 to 18 s each on one H100.", "search for sites and paths on the learned potential PET-OMat-S v1.0.0, corrected to the DFT points so far, 3 runs (81 atoms): 240 to 393 s each on 8 vCPUs (AMD EPYC).", "PBEsol points that settle a minimum, and its search for lower states, in the DFT code, 4 runs (81 atoms): 29 to 38 s each on one H100.", "PBEsol points that settle a saddle, and its search for lower states, in the DFT code, 3 runs (81 atoms): 40 to 78 s each on one H100.", "PBEsol single point of a clean slab, with the search for lower states, in the DFT code (80 atoms): 420 s on 16 vCPUs (Intel Xeon 6975P-C).", "PBEsol states of a free atom in the DFT code (1 atoms): 26 s on 8 vCPUs (AMD EPYC).", "r²SCAN+rVV10 single point of a clean slab, with the search for lower states, in the DFT code (80 atoms): 1,863 s on 16 vCPUs (Intel Xeon).", "r²SCAN+rVV10 states of a free atom in the DFT code (1 atoms): 275 s on 8 vCPUs (AMD EPYC).", "r²SCAN+rVV10 points that settle a minimum, and its search for lower states, in the DFT code (81 atoms): 80 s on one H100.", "RPBE relaxation of a bulk metal in the DFT code (1 atoms): 8 s on 8 vCPUs (AMD EPYC).", "RPBE relaxation of a clean slab, 2 runs (80 atoms): 81 to 324 s each on 16 vCPUs (AMD EPYC).", "RPBE single point of a clean slab, with the search for lower states, in the DFT code (80 atoms): 510 s on 16 vCPUs (Intel Xeon 6975P-C).", "RPBE states of a free atom in the DFT code (1 atoms): 30 s on 8 vCPUs (AMD EPYC).", "RPBE points that settle a minimum, and its search for lower states, in the DFT code (81 atoms): 44 s on one H100."]}